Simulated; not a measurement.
{"material": "Hf₂Cu on 3C-SiC(001)", "family": "contacts to silicon carbide", "design": {"semiconductor": "3C-SiC", "face": "(001)", "contact": "Hf2Cu"}, "name": "Hf₂Cu on 3C-SiC(001)", "semiconductor": "3C-SiC", "semiconductor_face": "(001)", "contact": "Hf2Cu", "contact_structure": "relaxed from COD 1524980", "contact_space_group": "I4/mmm", "spin": "none, so any magnetic order is left out", "terminating_element": null, "segregated_element": null, "method": "Periodic cells of alternating semiconductor and contact, each with two interfaces and its own orientation of the contact, which takes the strain. The learned potential PET-MAD chose each cell's endings and arrangement. Our DFT code then relaxed all but the semiconductor's middle in r²SCAN (PAW, 480 eV). A barrier joins r²SCAN's Fermi level to the bulk's HSE06 band edges through the electrostatic potential in that middle, with spin–orbit coupling in the valence edge. It and the interface energy are means of the cell's two interfaces. The interface energy is against the bulk semiconductor and the strained contact, whose strain energy is the learned potential's, at the chemical potentials given, which are in the middle of any range that is left free, and against the pure element for any added atoms. That with no reservoir has each cell at the potentials that favour it least, of those that the two crystals allow. A relaxation has settled once its forces are under 0.12 eV/Å and the next step promises under 0.03 eV, or once they are under 0.35 eV/Å and two steps have gained under 0.03 eV.", "check_against_measurements": {"summary": "This method failed its comparison with measurements on such contacts. Against 8 published barriers of cleanly laid or reacted contacts on bare 6H-SiC, it was 0.39 eV off (root mean square), and 0.18 eV too high on average. Seven more, on oxygen-covered 3C-SiC, were 0.71 eV too low. Over all 15, the difference between two contacts was 0.51 eV off, which is worse than the 0.41 eV of predicting none, and had the right sign in only 12 of 23 pairs that differ by 0.2 eV or more. Most compounds, and interface energies, are unchecked. The calculated gaps are 0.11 to 0.14 eV under the measured ones in Hara's thesis (Kyoto University). So these values are this method's, and aren't known to be a real contact's.", "properties": {}}, "notes": ["every interface is clean and at 0 K; the search lets the outer 3 to 4 Å of each crystal mix, which for a reactive metal can take up most or all of the contact, as that may be only 11 Å thick", "the search is short and can miss the lowest arrangement, and the barriers have no image lowering or band bending", "the k-mesh is shifted to leave out the zone's centre, so states at a band's very edge aren't sampled; a negative barrier means that the Fermi level lies in the band, and its size is rough", "VASP supplied the band edges' small steps from the k-mesh to the true extrema, and the spin–orbit shift"], "caution": "Some of these results are doubtful; see the notes after them.", "electron_barrier_eV": -0.0, "hole_barrier_eV": 2.23, "hse06_band_gap_eV": 2.22, "interface_energy_J_per_m2": 1.14, "interface_energy_with_no_reservoir_J_per_m2": 1.74, "values_are": "means over the cells", "cells_without_a_result": 0, "barrier_standard_error_eV": 0.27, "barrier_standard_error_is": "from the 0.27 eV by which such a contact's cells usually scatter", "chemical_potentials_against_the_elements_eV": {"Si": -0.36, "C": -0.36, "Hf": -0.12, "Cu": -0.23}, "cells": [{"contact_face": "(001)", "contact_strains_percent": [-2.5, -2.5], "area_angstrom2": 37.9, "formula": "C41Cu8Hf25Si36", "electron_barrier_eV": -0.0, "hole_barrier_eV": 2.23, "interface_energy_J_per_m2": 1.14, "rough_electron_barriers_at_the_semiconductors_upper_and_lower_faces_from_the_field_in_its_middle_eV": [0.07, -0.08], "k_mesh": [4, 4, 1], "largest_force_eV_per_angstrom": 0.079, "relaxation_settled": true, "thickest_mixed_layer_angstrom": 2.3, "contact_atoms": 33, "contact_atoms_over_3.6_angstrom_from_the_semiconductors": 20, "structure_from_the_learned_potential": {"lattice_angstrom": [[6.157, 0.0, 0.0], [0.0, 6.157, 0.0], [3.08, -0.645, 36.594]], "species": ["Hf", "Hf", "Hf", "Hf", "C", "Hf", "Hf", "C", "Hf", "Hf", "C", "C", "Hf", "Si", "Si", "Si", "Si", "C", "C", "C", "C", "Si", "Si", "Si", "Si", "C", "C", "C", "C", "Si", "Si", "Si", "Si", "C", "C", "C", "C", "Si", "Si", "Si", "Si", "C", "C", "C", "C", "Si", "Si", "Si", "Si", "C", "C", "C", "C", "Si", "Si", "Si", "Si", "C", "C", "C", "C", "Si", "Si", "Si", "Si", "C", "C", "C", "C", "Si", "Si", "Si", "Si", "C", "C", "C", "C", "Si", "Si", "Si", "Si", "C", "C", "C", "C", "Hf", "Hf", "Hf", "Hf", "C", "Hf", "Hf", "Hf", "Hf", "Cu", "Cu", "Cu", "Cu", "Hf", "Hf", "Hf", "Hf", "Hf", "Hf", "Hf", "Hf", "Cu", "Cu", "Cu", "Cu"], "cartesian_positions_angstrom": [[4.612, 3.725, -13.526], [4.617, 0.625, -13.447], [1.534, 3.74, -13.413], [1.537, 0.618, -13.29], [4.616, 0.584, -11.242], [3.141, 2.247, -11.13], [6.097, 2.248, -11.131], [1.536, 0.658, -11.041], [6.141, 5.286, -10.788], [3.088, 5.288, -10.79], [4.618, 3.424, -9.527], [1.538, 3.352, -9.434], [1.539, 1.166, -8.884], [6.096, 3.291, -8.352], [3.14, 3.291, -8.352], [3.493, 6.035, -8.081], [5.741, 6.034, -8.079], [3.07, 1.603, -7.177], [0.007, 1.603, -7.177], [3.1, 4.571, -7.0], [6.135, 4.57, -6.999], [4.618, 1.569, -6.053], [1.539, 4.623, -5.995], [1.539, 1.572, -5.993], [4.617, 4.578, -5.921], [1.539, 0.017, -4.922], [1.539, 3.09, -4.902], [4.618, 0.017, -4.922], [4.617, 3.046, -4.878], [3.079, 3.079, -3.81], [3.079, 0.0, -3.81], [6.157, 3.079, -3.81], [6.157, 0.0, -3.81], [3.079, 4.618, -2.721], [3.079, 1.539, -2.721], [6.157, 4.618, -2.721], [6.157, 1.539, -2.721], [4.618, 1.539, -1.633], [4.618, 4.618, -1.633], [1.539, 1.539, -1.633], [1.539, 4.618, -1.633], [4.618, 3.079, -0.544], [4.618, 0.0, -0.544], [1.539, 3.079, -0.544], [1.539, 0.0, -0.544], [0.0, 0.0, 0.544], [0.0, 3.079, 0.544], [3.079, 0.0, 0.544], [3.079, 3.079, 0.544], [0.0, 1.539, 1.633], [0.0, 4.618, 1.633], [3.079, 1.539, 1.633], [3.079, 4.618, 1.633], [1.539, 4.618, 2.721], [1.539, 1.539, 2.721], [4.618, 4.618, 2.721], [4.618, 1.539, 2.721], [1.539, 0.0, 3.81], [1.539, 3.079, 3.81], [4.618, 0.0, 3.81], [4.618, 3.079, 3.81], [3.079, 3.076, 4.895], [3.079, -0.002, 4.895], [6.157, 3.074, 4.894], [6.157, 0.0, 4.894], [6.157, 4.616, 5.984], [3.079, 1.537, 5.991], [3.079, 4.616, 5.992], [6.157, 1.537, 5.996], [4.625, 4.614, 7.066], [1.534, 4.614, 7.065], [1.543, 1.535, 7.075], [4.615, 1.535, 7.075], [4.621, 3.077, 8.161], [1.537, 3.077, 8.16], [1.537, 6.15, 8.161], [4.621, 6.151, 8.162], [3.078, 3.143, 9.235], [3.079, 6.08, 9.235], [0.001, 6.151, 9.269], [6.158, 3.076, 9.27], [3.074, 1.533, 10.348], [6.154, 4.615, 10.411], [3.075, 4.613, 10.48], [6.155, 1.537, 10.494], [1.516, 3.121, 11.633], [1.515, 6.111, 11.634], [4.636, 6.114, 11.632], [4.639, 3.122, 11.634], [3.076, 1.539, 11.802], [3.081, 1.534, 13.924], [6.156, 4.622, 13.967], [6.152, 1.54, 14.025], [3.081, 4.617, 14.064], [1.535, 3.051, 15.736], [1.533, 0.03, 15.749], [4.617, 3.054, 15.758], [4.616, 0.028, 15.772], [3.065, 1.548, 17.515], [3.064, 4.61, 17.512], [6.168, 1.548, 17.52], [6.168, 4.61, 17.502], [1.539, 3.078, 19.727], [1.538, 0.002, 19.698], [4.618, 3.078, 19.679], [4.617, -0.002, 19.625], [6.054, 4.692, 21.449], [6.037, 1.456, 21.46], [3.176, 4.692, 21.449], [3.193, 1.456, 21.46]]}, "structure_relaxed_in_r2scan": {"lattice_angstrom": [[6.157, 0.0, 0.0], [0.0, 6.157, 0.0], [3.084, -0.666, 36.669]], "species": ["Hf", "Hf", "Hf", "Hf", "C", "Hf", "Hf", "C", "Hf", "Hf", "C", "C", "Hf", "Si", "Si", "Si", "Si", "C", "C", "C", "C", "Si", "Si", "Si", "Si", "C", "C", "C", "C", "Si", "Si", "Si", "Si", "C", "C", "C", "C", "Si", "Si", "Si", "Si", "C", "C", "C", "C", "Si", "Si", "Si", "Si", "C", "C", "C", "C", "Si", "Si", "Si", "Si", "C", "C", "C", "C", "Si", "Si", "Si", "Si", "C", "C", "C", "C", "Si", "Si", "Si", "Si", "C", "C", "C", "C", "Si", "Si", "Si", "Si", "C", "C", "C", "C", "Hf", "Hf", "Hf", "Hf", "C", "Hf", "Hf", "Hf", "Hf", "Cu", "Cu", "Cu", "Cu", "Hf", "Hf", "Hf", "Hf", "Hf", "Hf", "Hf", "Hf", "Cu", "Cu", "Cu", "Cu"], "cartesian_positions_angstrom": [[4.622, 3.73, -13.521], [4.616, 0.644, -13.498], [1.537, 3.78, -13.4], [1.532, 0.665, -13.345], [4.616, 0.658, -11.255], [3.14, 2.284, -11.098], [6.081, 2.28, -11.088], [1.537, 0.703, -11.081], [6.146, 5.328, -10.87], [3.093, 5.333, -10.867], [4.618, 3.372, -9.487], [1.54, 3.347, -9.422], [1.539, 1.145, -8.947], [6.108, 3.272, -8.339], [3.128, 3.272, -8.34], [3.498, 6.045, -8.09], [5.736, 6.044, -8.092], [3.069, 1.596, -7.167], [0.01, 1.596, -7.167], [3.098, 4.576, -7.009], [6.138, 4.576, -7.009], [4.618, 1.561, -6.052], [1.539, 4.619, -5.993], [1.539, 1.566, -6.002], [4.618, 4.575, -5.926], [1.539, 0.013, -4.918], [1.539, 3.086, -4.899], [4.618, 0.014, -4.92], [4.618, 3.045, -4.875], [3.079, 3.079, -3.81], [3.079, 0.0, -3.81], [6.157, 3.079, -3.81], [6.157, 0.0, -3.81], [3.079, 4.618, -2.721], [3.079, 1.539, -2.721], [6.157, 4.618, -2.721], [6.157, 1.539, -2.721], [4.618, 1.539, -1.633], [4.618, 4.618, -1.633], [1.539, 1.539, -1.633], [1.539, 4.618, -1.633], [4.618, 3.079, -0.544], [4.618, 0.0, -0.544], [1.539, 3.079, -0.544], [1.539, 0.0, -0.544], [0.0, 0.0, 0.544], [0.0, 3.079, 0.544], [3.079, 0.0, 0.544], [3.079, 3.079, 0.544], [0.0, 1.539, 1.633], [0.0, 4.618, 1.633], [3.079, 1.539, 1.633], [3.079, 4.618, 1.633], [1.539, 4.618, 2.721], [1.539, 1.539, 2.721], [4.618, 4.618, 2.721], [4.618, 1.539, 2.721], [1.539, 0.0, 3.81], [1.539, 3.079, 3.81], [4.618, 0.0, 3.81], [4.618, 3.079, 3.81], [3.078, 3.079, 4.898], [3.078, -0.0, 4.898], [6.157, 3.076, 4.901], [6.157, 0.002, 4.901], [6.157, 4.618, 5.987], [3.078, 1.539, 5.984], [3.078, 4.618, 5.99], [6.156, 1.539, 5.998], [4.622, 4.618, 7.074], [1.534, 4.618, 7.074], [1.547, 1.54, 7.08], [4.608, 1.54, 7.08], [4.613, 3.079, 8.166], [1.543, 3.079, 8.165], [1.544, 6.157, 8.164], [4.612, 6.157, 8.165], [3.078, 3.138, 9.266], [3.078, 6.097, 9.266], [-0.001, 6.153, 9.269], [6.156, 3.083, 9.271], [3.077, 1.538, 10.367], [6.157, 4.619, 10.362], [3.078, 4.617, 10.511], [6.156, 1.54, 10.507], [1.494, 3.136, 11.668], [1.493, 6.103, 11.664], [4.664, 6.105, 11.663], [4.661, 3.134, 11.668], [3.076, 1.539, 11.812], [3.088, 1.546, 13.944], [6.156, 4.62, 13.941], [6.153, 1.542, 14.159], [3.087, 4.619, 14.204], [1.55, 3.05, 15.798], [1.545, 0.028, 15.79], [4.609, 3.037, 15.84], [4.614, 0.037, 15.832], [3.066, 1.528, 17.557], [3.078, 4.609, 17.582], [6.162, 1.539, 17.586], [6.169, 4.618, 17.547], [1.54, 3.081, 19.761], [1.546, 0.006, 19.779], [4.616, 3.067, 19.704], [4.62, -0.008, 19.726], [6.069, 4.622, 21.492], [6.062, 1.539, 21.516], [3.174, 4.621, 21.499], [3.18, 1.536, 21.488]]}}], "notes_on_the_results": {"notes": ["at electron barriers under 0.02 eV the Fermi level is inside r²SCAN's own conduction band, whose electrons may hold the barrier up", "in its cell the two crystals have mixed, so the interface isn't abrupt: the barrier there is that of the mixed layer found, and not of the contact's own crystal and face, and the interface energy includes the heat of that reaction, as far as this thin cell and short search let it go", "the search could add or remove atoms at the chemical potentials given, as if from a reservoir, and the interface energy includes what that gained; had the two crystals been their only source, with pure elements left over, the same cells would give 1.74 J/m², or less if those elements reacted in turn"]}, "run_times": ["structure search with the learned potential PET-MAD, 2 runs (110 to 130 atoms): 516 to 636 s each on 16 vCPUs (AMD EPYC, Intel Xeon).", "r²SCAN relaxation in our DFT code (110 atoms): 166 s on 16 vCPUs (Intel Xeon).", "r²SCAN single point in our DFT code (110 atoms): 598 s on 16 vCPUs (Intel Xeon)."]}